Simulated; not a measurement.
{"formula": "TiNiPdCu", "space_group": "I-4m2", "property": "plasma frequency and Fermi velocity", "method": {"name": "r²SCAN", "program": "The DFT code and BoltzTraP2 26.3.1", "known_error": "In our tests on 28 metals, its plasma frequencies missed the measured ones by 13% in the median and were mostly too high, most of all in the magnets Fe and FeSn, at 1.7 and 2.6 times the measured."}, "notes": ["BoltzTraP2 interpolated the bands from 330 irreducible k-points. The sums over the Fermi surface are at 300 K, without spin–orbit coupling. The plasma frequency is Drude's, unscreened. All electrons are taken to have one mean free path λ, which isn't calculated. Correlations that make electrons heavier are left out."], "structure": {"cell": {"a": 3.758, "c": 7.338}, "sites": [["Ti", "2a", 0, 0, 0], ["Ni", "2c", 0, 0.5, 0.25], ["Pd", "2d", 0, 0.5, 0.75], ["Cu", "2b", 0, 0, 0.5]], "relaxed_in": "r²SCAN", "starting_structure": "a calculated one from the Alexandria database"}, "values": {"plasma_frequency_eV": 4.26, "rms_fermi_velocity_1e5_m_per_s": 4.56, "resistivity_times_mean_free_path_1e-16_ohm_m2": 13.1, "lowest_plasma_frequency_eV": 3.87, "highest_plasma_frequency_eV": 4.93, "resistivity_times_mean_free_path_along_best_axis_1e-16_ohm_m2": 9.61, "resistivity_times_mean_free_path_along_worst_axis_1e-16_ohm_m2": 15.9}, "ground_state": {"method": "r²SCAN", "program": "dft", "energy_above_hull_meV_per_atom": 35, "magnetic_order": "none"}, "notes_on_the_results": {"notes": ["The plasma frequency is 3.87 eV in the ab plane and 4.93 along c, with a root mean square of 4.26. On their own k-mesh, these sums have 0.43 states per eV and atom at the Fermi level.", "The resistivity times λ is 15.9 × 10⁻¹⁶ Ω m² in the ab plane and 9.61 along c, with a harmonic mean of 13.1."]}, "run_times": {"this_property": ["r²SCAN single point with band energies, 3 runs (4 atoms, 864 k-points): from 13 s (bands at 163 k-points) to 17 s (bands at 320 k-points) on 4 vCPUs (AMD EPYC), summing to 47 s.", "BoltzTraP2, band interpolation and Boltzmann transport, 2 runs (4 atoms, 3 bands): 6 s (163 irreducible k-points) and 7 s (330 irreducible k-points) on 4 vCPUs (AMD EPYC).", "Together these used 4.0 vCPU-minutes."]}}